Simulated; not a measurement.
{"fragment": "ring-C6", "formula": "C6", "abbreviations": {"ring-C6": "a ring of bare carbon atoms, C6"}, "face": "IrSi(011)", "about": "Part of a survey of atoms and small clusters of C, B, Si and P, some with N or O, which a precursor or co-reactant might leave in the thermal atomic layer deposition of IrSi on itself. The slab was cut from the crystal at rev-vdW-DF2's lattice (a = 5.556, b = 3.295, c = 6.265 Å), and is 7.4 Å thick, with its lowest 50% of atoms held and Si outermost. In rev-vdW-DF2 it had the lowest surface energy, by only 1 to 3%, of 38 endings of 9 low-index faces that aren't polar, each in its smallest cell, at chemical potentials midway between those of the film's equilibria with its two neighbouring solids. In rev-vdW-DF2's tests of this slab with Cl, CO and an adatom, a finer k-mesh than the energies' moved an energy of adsorption by up to 0.03 eV (1.6%), and more held layers by 0.07 eV (4.1%), where the percentages are of those energies' mean size.", "method": "Plane-wave PAW DFT. rev-vdW-DF2 made the structures and vibrations, from starts that learned potentials proposed, and r²SCAN+rVV10, optB88-vdW and RPBE are single points on those structures. optB88-vdW is close kin to rev-vdW-DF2, so their agreement shows little, and RPBE has no dispersion, so it binds large fragments too weakly. A star marks what is adsorbed. Each fragment is alone in its cell on a clean face, where a film that grows is crowded and rough. Energies are electronic, with no zero-point energy unless they say so. The slab is Ir48Si48, with its lowest 48 atoms held, in a cell of 1.57 nm² by 22.5 Å, with a dipole correction. Its k-mesh is 2×2 shifted for structures and 2×2 shifted for energies, which are extrapolated from a Gaussian smearing of 0.2 eV. Each energy had a search for lower electronic states. rev-vdW-DF2's also tested for a magnet, and the other methods have spin only where it found one. Free molecules and solids were relaxed in rev-vdW-DF2 too, in cells and meshes of their own, and each method has one cutoff for them and the slab. Atoms count as bonded within 1.22 times the sum of their covalent radii plus 0.1 Å, and hollows of different stacking aren't told apart. Wavenumbers are with the slab held still, so by the reduced mass the stretch of a bond to one of its atoms is too low, by up to about half where that atom is much the lighter.", "search": "The learned potential PET-MAD relaxed 112 starts, which were made by docking it at random sites. It then tried 96 changes to the lowest. Another learned potential relaxed 144 more starts. DFT relaxed 4 of the proposed structures.", "known_errors": ["Against 9 binding energies of H, O and small molecules on Ru, Rh and Ir, derived from measurements, the mean absolute error was 0.33 eV (29% of the mean size) in rev-vdW-DF2, 0.49 (43%) in r²SCAN+rVV10, 0.33 (29%) in optB88-vdW and 0.29 (25%) in RPBE. In rev-vdW-DF2, all of them were too strong. RPBE's error is mostly that of NH₃ and two alkanes, which it binds too weakly or not at all. In rev-vdW-DF2, 7 differences between them of over 0.2 eV (0.61 on average) were 25% off, and 100% had the right sign. So rev-vdW-DF2 missed our pass mark (0.2 eV and 25%, with differences under 50% off and 85% right in sign). Trends between faces are barely tested. No measured case had a halogen, a precursor or a large ligand, or was on Mo or a compound.", "No measured case had B, Si, P, a bare cluster or a C–C scission, and the error in an energy of formation grows with each atom.", "A random 75 early fragments were searched again, about three times as hard and from another seed. In rev-vdW-DF2 that found a state over 0.1 eV lower (3% of a mean formation energy) in 6 of them, by at most 0.8 eV. The larger ones among them had had about 50 to 65 starts on PET-MAD, where later ones have 112."], "first_starts_that_became_something_else_on_PET-MAD": {"[C]1[C][C]2[C][C]2[C]1*": 5}, "formation_energy_eV": {"reaction": "6 CH4(g) → ring-C6* + 12 H2(g)", "rev-vdW-DF2": 11.96, "r²SCAN+rVV10": 13.13, "optB88-vdW": 12.17, "RPBE": 13.9, "range": "1.94 eV, 15% of their mean size (1.17 eV without RPBE)", "signs": "agree"}, "formation_energy_per_atom_eV": {"rev-vdW-DF2": 1.99, "r²SCAN+rVV10": 2.19, "optB88-vdW": 2.03, "RPBE": 2.32}, "in_rev-vdW-DF2": {"bonded": "C to 1 Ir (×3); C to 1 Si; C to 1 Ir and 1 Si (×2)", "bonds_to_the_slab_Å": {"C1–Ir(s)": [2.05], "C2–Si(s)": [1.86], "C3–Ir(s)": [2.14], "C4–Ir(s)": [2.03], "C5–Si(s)": [1.91], "C5–Ir(s)": [2.31], "C6–Ir(s)": [2.16], "C6–Si(s)": [2.22]}, "own_bonds_Å": {"C1–C2": 1.45, "C2–C3": 1.43, "C3–C4": 1.39, "C4–C5": 1.44, "C1–C6": 1.45, "C5–C6": 1.47}, "bader_charge_e": -2.21, "bader_charges_e": {"C1": -0.14, "C2": -0.67, "C3": -0.15, "C4": -0.17, "C5": -0.67, "C6": -0.41}, "work_function_eV": {"clean": 4.95, "with_it": 5.04}, "d_band_centre_of_the_bonded_atoms_when_clean_eV": -2.11, "largest_move_of_a_slab_atom_Å": 0.48, "poses_and_their_eV_above_it_on_the_structures_mesh": [["C to 1 Ir (×3); C to 1 Si; C to 1 Ir and 1 Si (×2)", 0.0], ["C to 1 Ir and 1 Si; C to 1 Si (×2); C to 1 Ir (×3)", 0.09]], "structure_Å": "C1 0.00 0.00 1.12; C2 -1.27 -0.64 1.40; C3 -1.34 -2.03 1.08; C4 -0.14 -2.70 0.90; C5 1.16 -2.14 1.16; C6 1.28 -0.68 1.18; Ir(s) -0.49 0.94 -0.63; Si(s) -2.67 -0.06 0.31; Ir(s) -2.65 -2.57 -0.52; Ir(s) -0.18 -3.72 -0.85; Ir(s) 1.32 -1.16 -0.93; Si(s) 2.42 -3.24 0.25; Si(s) 3.18 0.02 0.26"}, "run_times": ["a search for a fragment's poses with the learned potential PET-MAD (102 atoms): 721 s on 16 vCPUs (Intel Xeon).", "relaxations with a learned potential, and not DFT (102 atoms): 14 s on one shared H100.", "rev-vdW-DF2 relaxation of a slab, 5 runs (96 to 102 atoms): 55 to 269 s each on 16 vCPUs (AMD EPYC, Intel Xeon).", "rev-vdW-DF2 single point on a slab, with a search for lower electronic states, 4 runs (96 to 102 atoms): 24 to 684 s each on 16 vCPUs (AMD EPYC, Intel Xeon).", "r²SCAN+rVV10 single point on a slab, with a search for lower electronic states, 2 runs (96 to 102 atoms): 126 to 219 s each on 16 vCPUs (AMD EPYC, Intel Xeon).", "optB88-vdW single point on a slab, with a search for lower electronic states, 2 runs (96 to 102 atoms): 24 to 125 s each on 16 vCPUs (AMD EPYC, Intel Xeon).", "RPBE single point on a slab, with a search for lower electronic states, 2 runs (96 to 102 atoms): 22 to 24 s each on 16 vCPUs (AMD EPYC, Intel Xeon).", "rev-vdW-DF2 force constants of an adsorbate by finite differences in the DFT code (102 atoms): 664 s on 16 vCPUs (AMD EPYC)."]}